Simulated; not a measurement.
{"formula": "RhPd6Pt", "space_group": "P4/mmm", "property": "orbital make-up of the electronic states", "method": {"name": "r²SCAN, with Löwdin's projections of the states", "program": "our DFT code", "known_error": "In our tests on 61 crystals, our DFT code and VASP agreed within 0.05 eV on a centre and 1 point on a share nine times in ten, but another choice of orbitals often changes a share by 10 to 60% of itself, and typically moves a centre by 0.1 eV, or by 0.3 for an early metal's d and 0.7 for a metal's p."}, "notes": ["Our DFT code projects the states on free atoms' orbitals, made orthogonal by Löwdin's method, and our own script averages over energy, so counts and shares are approximate.", "A shell's centre is the mean energy of the middle 80% of its filled states, over all its element's atoms, and its marks are the means around their 10% and 90% points. Its count includes its share of the bonds, so a formally empty shell has one too.", "Energies are from the Fermi level, and states are counted down to −12 eV. A shell may have gaps between its marks, so its centre is a mean and needn't be a level. Weight in a distant band can pull a mark far out, and the centre too.", "Densities of states are of both spins, and are converged to about 5%, except beside narrow peaks and in dips. Those at the Fermi level are averaged over about 0.1 eV, so beside a steep edge they take in its tail.", "The rest of the states lies in shells that aren't named, such as most elements' outer s, or in no orbital, as between the atoms. Most metals' empty p shells aren't projected on, so their neighbours' counts and shares take in part of that weight.", "These states are calculated without spin–orbit coupling, which would split Pt 5d.", "The remaining notes are on the crystal's structure and ground state.", "The magnetic orders were compared without spin–orbit coupling, which is strong on Rh, and can change which is lowest.", "r²SCAN can give a metal moments that are too large, or that the real one lacks, and can choose the wrong order."], "values": {"filled_shells": {"Rh 4d": {"electrons_per_atom": 8.1, "centre_eV": -2.45, "lower_mark_eV": -4.9, "upper_mark_eV": -0.4}, "Pd 4d": {"electrons_per_atom": 9.2, "centre_eV": -2.77, "lower_mark_eV": -4.9, "upper_mark_eV": -0.6}, "Pt 5d": {"electrons_per_atom": 9.0, "centre_eV": -2.83, "lower_mark_eV": -5.1, "upper_mark_eV": -0.5}}, "states_at_the_fermi_level_per_eV_per_atom": 1.24, "mean_states_per_eV_per_atom_in_ranges_from_the_fermi_level": {"−1.5 to 0 eV": 1.64, "−0.3 to 0 eV": 1.63, "0 to 0.3 eV": 1.04, "0 to 1.5 eV": 0.56}, "shares_at_the_fermi_level_percent": {"Pd 4d": 66, "Rh 4d": 16, "Pt 5d": 13, "the rest": 5}, "states_at_the_fermi_level_per_eV_per_atom_of_its_element": {"Rh 4d": 1.53, "Pd 4d": 1.09, "Pt 5d": 1.28}}, "structure": {"cell": {"a": 3.899, "c": 7.835}, "sites": [["Rh", "1a", 0, 0, 0], ["Pd", "1c", 0.5, 0.5, 0], ["Pd", "1d", 0.5, 0.5, 0.5], ["Pd", "4i", 0, 0.5, 0.2464], ["Pt", "1b", 0, 0, 0.5]], "relaxed_in": "r²SCAN", "starting_structure": "a calculated one from the Alexandria database"}, "ground_state": {"method": "r²SCAN", "program": "our DFT code", "energy_above_hull_meV_per_atom": 38, "magnetic_order": "ferromagnetic"}, "notes_on_the_results": {"notes": ["Within 1.5 eV of the Fermi level the density of states, per eV and atom and averaged over about 0.1 eV, is highest (1.95) at −0.35 eV. Within 1.5 eV of the Fermi level it is lowest (0.24) at +1.30 eV."]}, "run_times": {"this_property": ["Our DFT code, r²SCAN single point with density of states (8 atoms, 405 k-points, 2,601-point k-mesh for the density of states, spin-polarised): 31 s on 16 vCPUs (AMD EPYC)."]}}